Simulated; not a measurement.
{"subject": "Segregation of N as an interstitial to the coincidence interface of tetragonal MoSi2(110) with bcc Ta(110)", "series": ["Guests as interstitials at the coincidence interface of tetragonal MoSi2(110) with bcc Ta(110), in which the guest changes", "N as an interstitial at the interfaces of MoSi2 (C11b), in which the other material or the faces that meet changes"], "method": "Plane-wave PAW r²SCAN, at a cutoff of 510 eV, with no spin–orbit coupling, zero-point energy or entropy. The periodic cell has 164 sites and one guest for every 1.06 nm² of the interface, 9.1 Å from its images. Its size is fixed, and its second interface, whose atoms are held, is 13.6 Å away across the MoSi2. The learned potential PET-MAD proposed forms at the interface from 66 starts. r²SCAN relaxed 6 of those forms, mostly the likeliest to be lowest. The perfect crystal, in a cell of 81 sites, was searched likewise. Throughout, the perfect crystal included, the guest is an added atom. It may prefer another sort of site, which isn't compared here. A guest beside a vacancy wasn't tried, and a large one may lie lower there. Nor was it tried on the sites of the Ta or inside that, where it may lie lower. Relaxations ran to 0.015 eV/Å, looser than the program's default, on 4 k-points with a Gaussian smearing of 0.25 eV. Each energy is a single point on 22 k-points, at a smearing of 0.15 eV, with a search for lower electronic states, extrapolated to no smearing. In those the program solves a few k-points and interpolates to the rest, which isn't its default, and the search's trials take a coarser mesh. The other cells' meshes are about as dense. The other methods are such single points on r²SCAN's lowest structures, scaled to their own volume of MoSi2: PBEsol (480 eV, lengths × 0.9978) and RPBE (480 eV, lengths × 1.0101). Neighbours are an element's atoms up to 1.25 times as far as its nearest. A segregation energy is a form's energy less that of the guest's lowest form in the perfect crystal, so a negative one means that the interface binds it. The perfect crystal's lowest form was also relaxed in r²SCAN in a cell of 432 sites. That changes its lowest energy by -0.02 eV in r²SCAN, -0.02 eV in PBEsol and -0.03 eV in RPBE, and the segregation energies count from there. Whether the guest would dissolve or precipitate isn't tested.", "known_errors": "In our tests on 6 cases at interfaces, twice the area moved the lowest segregation energy by 0.04 eV on average (8% of the mean size, and at most 0.11 eV), and the change in the work of separation by 0.07 eV on average (8% of the mean size, and at most 0.18 eV). Harder searches on other potentials found a form over 0.05 eV lower, in the bulk or at the interface, in none of 20 random cases, and on the faces in 4 of 20. None of those tests had a compound wire or SiO2. An added guest in a conducting compound has many forms. In MoSi2 and WSi2 a defect's energy can converge slowly with the cell's size. So a weak binding's sign may differ at a lower coverage. ", "lab_check": "Too few measurements could be compared to pass or fail our segregation energies at interfaces. Against the only one, a loosely measured enthalpy at Al's interface with Al₂O₃, r²SCAN bound the guest too weakly, by 57% of the measured size.", "clean_interface": {"method": "r²SCAN", "surface_cells_of_wire_and_partner": [3, 7], "angle_between_their_shortest_lattice_vectors_deg": 24.7, "wire_strain_percent": 0, "partner_principal_strains_percent": [1.4, -3.1], "wire_thickness_A": 13.6, "partner_thickness_A": 9.4, "wire_atoms_in_a_full_layer": 18, "wire_atoms_added_at_the_interface": 0, "wires_outer_layers": [{"atoms": 18, "spacing_from_the_partners_first_layer_A": 2.33}], "pairs_across_the_interface": {"Mo-Ta": {"shortest_A": 2.72, "within_3.89_A": {"pairs_per_nm2": 18.8, "mean_A": 3.07}}, "Si-Ta": {"shortest_A": 2.63, "within_3.37_A": {"pairs_per_nm2": 26.4, "mean_A": 2.77}}}, "work_of_separation_J_m2": 4.39, "work_of_parting_one_layer_within_the_wire_J_m2": 3.89, "found_by": "learned potentials' searches over translations and the number of the wire's formula units, with the lowest forms relaxed in r²SCAN. The orientation and termination were chosen, and the interface was kept sharp."}, "in_the_perfect_crystal": [{"form": "interstitial", "r²SCAN": {"nearest_site_of_the_clean_cell_A": 1.64, "guest_to_neighbours_A": {"Si": [1.75, 1.75], "Mo": [2.05, 2.05]}, "guest_Voronoi_volume_A3": 8.5, "largest_move_of_the_host_A": 0.2, "guest_Bader_charge_e": -2.16}}, {"form": "interstitial", "r²SCAN": {"nearest_site_of_the_clean_cell_A": 1.41, "guest_to_neighbours_A": {"Si": [1.72, 1.72], "Mo": [1.97, 2.35, 2.35]}, "guest_Voronoi_volume_A3": 9.6, "largest_move_of_the_host_A": 0.39, "guest_Bader_charge_e": -2.12, "above_the_lowest_eV": 0.49}}], "at_the_interface": [{"form": "interstitial, 1.5 Å from the plane, towards the Ta", "such_places_per_nm2": 1.88, "r²SCAN": {"nearest_site_of_the_clean_cell_A": 1.73, "guest_to_neighbours_A": {"Ta": [2.0, 2.0, 2.06, 2.19, 2.2]}, "guest_Voronoi_volume_A3": 10.5, "largest_move_of_the_host_A": 0.26, "guest_Bader_charge_e": -1.71, "segregation_energy_eV": -5.37}}, {"form": "interstitial, 1.4 Å from the plane, towards the Ta", "such_places_per_nm2": 3.77, "r²SCAN": {"nearest_site_of_the_clean_cell_A": 1.7, "guest_to_neighbours_A": {"Ta": [2.0, 2.01, 2.09, 2.18, 2.25]}, "guest_Voronoi_volume_A3": 10.7, "largest_move_of_the_host_A": 0.3, "guest_Bader_charge_e": -1.72, "segregation_energy_eV": -5.19}}, {"form": "interstitial, 1.5 Å from the plane, towards the Ta", "such_places_per_nm2": 3.77, "r²SCAN": {"nearest_site_of_the_clean_cell_A": 1.59, "guest_to_neighbours_A": {"Ta": [2.0, 2.01, 2.05, 2.17, 2.19]}, "guest_Voronoi_volume_A3": 10.5, "largest_move_of_the_host_A": 0.42, "guest_Bader_charge_e": -1.71, "segregation_energy_eV": -5.19}}, {"form": "interstitial, 1.6 Å from the plane, towards the Ta", "such_places_per_nm2": 3.77, "r²SCAN": {"nearest_site_of_the_clean_cell_A": 1.59, "guest_to_neighbours_A": {"Ta": [1.99, 2.01, 2.03, 2.17, 2.17]}, "guest_Voronoi_volume_A3": 10.5, "largest_move_of_the_host_A": 0.4, "guest_Bader_charge_e": -1.72, "segregation_energy_eV": -4.7}}, {"form": "interstitial, 0.3 Å from the plane, towards the Ta", "such_places_per_nm2": 3.77, "r²SCAN": {"nearest_site_of_the_clean_cell_A": 1.78, "guest_to_neighbours_A": {"Si": [1.87], "Ta": [2.05, 2.13, 2.3, 2.41], "Mo": [2.22]}, "guest_Voronoi_volume_A3": 9.8, "largest_move_of_the_host_A": 0.32, "guest_Bader_charge_e": -1.89, "segregation_energy_eV": -3.9}}, {"form": "interstitial, 0.3 Å from the plane, towards the Ta", "such_places_per_nm2": 3.77, "r²SCAN": {"nearest_site_of_the_clean_cell_A": 1.59, "guest_to_neighbours_A": {"Si": [1.87], "Ta": [2.01, 2.19, 2.31, 2.39], "Mo": [2.26]}, "guest_Voronoi_volume_A3": 9.9, "largest_move_of_the_host_A": 0.42, "guest_Bader_charge_e": -1.87, "segregation_energy_eV": -3.72}}], "lowest_form": {"segregation_energy_eV": {"r²SCAN": -5.37, "PBEsol": -5.01, "RPBE": -4.81}, "agreement": "The methods agree on the sign. In r²SCAN, PBEsol and RPBE the interface binds the guest. They span 0.56 eV, or 10% of the largest."}, "cohesion": {"method": "The cell is parted between its two materials by 13 Å of vacuum, with a dipole correction, and relaxed. The change in the work of separation is the guest's energy on the faces less that in its lowest form at the interface (Rice and Wang's measure), so a positive one strengthens it and a negative one embrittles it. This is ideal brittle parting, with no plasticity, and it matters only as far as the guest gathers there. r²SCAN relaxed 4 of the potential's forms on the faces. The two materials stay joined at the cell's second interface.", "lab_check": "This sort missed its lab check, of the sign of a guest's effect on adhesion. With the guest in the lowest form that counted on either face, r²SCAN (in some cases r²SCAN+rVV10) had the right sign in 12 of 13 cases where it lowers a measured adhesion, and in 6 of 11 where it raises one (3 of 11 before we found values on oxides' faces unsound, and stopped counting them). With the guest kept on the wire's face those were 9 of 13 and 9 of 11. Most of the measurements are loose, and a bare face can be far more reactive than a real one.", "with_the_guest_on_the_face_of_the_wire": {"form": "added, 0.8 Å beyond the outermost plane of the face of MoSi2", "r²SCAN": {"guest_to_neighbours_A": {"Si": [1.73, 1.73]}, "largest_move_of_the_host_A": 0.23, "guest_Bader_charge_e": -2.1, "change_in_work_function_eV": 0.18, "segregation_energy_eV": -4.62}, "change_in_work_of_separation_eV_per_guest": {"r²SCAN": 0.74, "PBEsol": 0.91, "RPBE": 0.67}, "at_this_coverage": {"r²SCAN": {"J_m2": 0.11, "percent_of_the_clean_work": 2.5}}, "agreement": "The methods agree on the sign. In r²SCAN, PBEsol and RPBE it raises the work of this parting, which isn't the easiest. They span 0.24 eV, or 26% of the largest."}, "with_the_guest_on_the_face_of_the_other_material": {"form": "added, 0.3 Å beyond the outermost plane of the face of Ta", "r²SCAN": {"guest_to_neighbours_A": {"Ta": [2.02, 2.02, 2.21, 2.21, 2.49]}, "largest_move_of_the_host_A": 0.34, "guest_Bader_charge_e": -1.72, "change_in_work_function_eV": -0.08, "segregation_energy_eV": -6.42}, "change_in_work_of_separation_eV_per_guest": {"r²SCAN": -1.05, "PBEsol": -0.83, "RPBE": -0.98}, "at_this_coverage": {"r²SCAN": {"J_m2": -0.16, "percent_of_the_clean_work": -3.6}}, "agreement": "The methods agree on the sign. In r²SCAN, PBEsol and RPBE it lowers the work of separation of the interface. They span 0.22 eV, or 21% of the largest."}, "notes_on_the_results": {"doubts": ["The clean MoSi2 parts more easily within itself, so this isn't where the joint would break, and its own atoms may also gain by staying on the other face."]}}, "structure": {"about": "The lowest form at the interface, relaxed in r²SCAN, in Å, from the guest outwards. The interface is normal to z.", "cell": [[-4.539, 7.837, 0.0], [-9.013, -7.837, 0.0], [0.0, 0.0, 23.066]], "atoms": "N 0.00 0.00 0.00; Ta 1.66 1.05 -0.35; Ta -1.66 -1.05 -0.35; Ta 0.00 0.00 2.06; Ta 1.09 -1.87 -0.36; Ta -1.09 1.87 -0.36; Si 0.05 1.25 -2.70; Si -0.05 -1.25 -2.70; Ta 2.60 -1.11 2.07; Ta -2.60 1.11 2.07; Ta -0.31 -2.83 2.07; Ta 0.31 2.83 2.07; Mo -2.27 0.06 -2.75; Mo 2.27 -0.06 -2.75; Ta 2.92 1.71 2.14; Ta -2.92 -1.71 2.14; Ta 4.11 -0.19 -0.32; Ta -4.11 0.19 -0.32; Ta -1.81 -3.79 -0.34; Ta 1.81 3.79 -0.34; Si -2.31 -2.50 -2.60; Si 2.31 2.50 -2.60; Si -2.29 2.68 -2.63; Si 2.29 -2.68 -2.63; Mo 0.01 3.87 -2.74; Mo -0.01 -3.87 -2.74; Ta 1.45 0.86 4.45; Ta -1.45 -0.86 4.45; Ta 0.83 -4.83 -0.34; Ta -0.84 4.83 -0.34; Ta 1.13 -1.95 4.40; Ta -1.13 1.95 4.40; Ta 2.27 -3.92 2.07; Ta 4.36 2.55 -0.24; Ta -4.36 -2.55 -0.24; Si -1.14 0.66 -4.94; Si 1.14 -0.66 -4.94; Si -4.52 -1.27 -2.62; Si 4.52 1.27 -2.62; Mo -1.14 -1.94 -4.92; Mo 1.14 1.94 -4.92; Si -4.56 1.45 -2.58; Si 4.56 -1.45 -2.58; Ta 5.48 0.56 2.11; Ta -5.48 -0.56 2.11; Ta -3.20 -4.49 2.11; Ta 3.20 4.49 2.11; Ta 4.02 -0.27 4.40; Ta -4.02 0.27 4.40; Ta -1.75 -3.65 4.40; Ta 1.75 3.65 4.40; Si -3.39 -0.63 -4.91; Si 3.39 0.63 -4.91; Si -1.14 3.27 -4.92; Si 1.14 -3.27 -4.92; Ta -0.62 -5.61 2.10; Ta 0.62 5.61 2.10; Si -2.26 -5.20 -2.64; Si 2.26 5.20 -2.64; Mo -3.41 1.98 -4.92; Mo 3.41 -1.98 -4.92; Mo -4.51 -3.92 -2.68; Ta 0.84 -4.76 4.42; Ta -0.85 4.76 4.42; Ta 4.34 2.52 4.41; Ta -4.34 -2.52 4.41; Si -3.39 -3.25 -4.90; Si 3.39 3.25 -4.90; Si 1.12 4.55 -4.92; Si -1.12 -4.55 -4.92; Ta -2.08 -6.47 -0.25; Ta 2.08 6.47 -0.25; Ta 0.00 0.00 6.83; Mo -6.78 0.00 -2.68; Si 0.01 1.31 -7.18; Si -0.01 -1.31 -7.18; Ta -2.56 1.03 6.81; Ta 2.57 -1.03 6.81; Ta 0.30 2.88 6.81; Ta -0.29 -2.88 6.81; Si -5.66 0.67 -4.89; Si 5.66 -0.67 -4.89; Mo -2.26 0.00 -7.18; Mo 2.26 0.00 -7.18; Ta -2.92 -1.78 6.80; Ta 2.92 1.78 6.80; Mo -5.64 -1.96 -4.89; Mo 5.64 1.96 -4.89; Si -2.25 -2.61 -7.18; Si 2.25 2.61 -7.18; Si -2.28 2.61 -7.17; Si 2.28 -2.61 -7.17; Ta -2.06 -6.44 4.40; Ta 2.06 6.44 4.40; Mo 0.00 3.92 -7.18; Mo 0.01 -3.92 -7.18; Ta 2.27 -3.92 6.83; Si -4.51 1.31 -7.17; Si 4.52 -1.31 -7.17; Si -4.53 -1.31 -7.17; Si 4.53 1.31 -7.17; Ta 5.47 0.59 6.72; Ta -5.47 -0.59 6.72; Ta 3.20 4.51 6.72; Ta -3.20 -4.51 6.72; Ta -0.65 -5.70 6.80; Ta 0.65 5.70 6.80; Si -2.26 -5.23 -7.17; Si 2.26 5.23 -7.17; Si 1.16 -0.72 9.12; Si -1.16 0.72 9.12; Mo -4.51 -3.92 -7.17; Mo 1.15 1.90 9.20; Mo -1.15 -1.90 9.20; Si -1.14 0.65 -9.43; Si 1.14 -0.65 -9.43; Si 3.44 0.51 9.04; Si -3.44 -0.51 9.04; Mo -1.13 -1.96 -9.43; Mo 1.13 1.96 -9.43; Si -1.11 3.19 9.12; Si 1.11 -3.19 9.12; Mo -6.78 0.00 -7.17; Mo -3.42 2.02 9.20; Mo 3.42 -2.02 9.20; Si -3.38 -0.65 -9.44; Si 3.38 0.65 -9.44; Si -1.13 3.27 -9.43; Si 1.13 -3.27 -9.43; Si -1.17 -4.42 9.04; Si 1.17 4.42 9.04; Mo -3.40 1.96 -9.43; Mo 3.40 -1.96 -9.43; Si 3.39 3.22 9.10; Si -3.39 -3.23 9.10; Si 1.11 4.57 -9.43; Si -1.11 -4.57 -9.43; Si -3.39 -3.27 -9.44; Si 3.39 3.27 -9.44; Si -5.66 0.69 9.10; Si 5.66 -0.69 9.10; Mo -5.64 -1.96 9.14; Mo 5.64 1.96 9.14; Si -5.66 0.65 -9.43; Si 5.66 -0.65 -9.43; Mo -5.64 -1.96 -9.44; Si 0.00 1.31 11.39; Si 0.00 -1.31 11.39; Mo -2.27 0.02 11.38; Mo 2.27 -0.02 11.38; Mo -3.37 -5.88 -9.44; Si 2.26 2.59 11.38; Si -2.26 -2.59 11.38; Si 2.27 -2.61 11.39; Si -2.27 2.61 11.39; Mo 0.00 3.90 11.38; Mo 0.00 -3.90 11.38; Si -4.52 -1.29 11.35; Si 4.52 1.29 11.35; Si -4.53 1.33 11.38; Si 4.53 -1.32 11.38; Si -2.25 -5.21 11.35; Si 2.25 5.21 11.35; Mo -4.51 -3.92 11.35; Mo -6.78 0.00 11.35"}, "run_times": ["relaxations with the learned potential PET-MAD, which propose the guest's sites, 4 runs (81 to 164 atoms): 136 to 268 s each on 16 vCPUs (AMD EPYC, Intel Xeon).", "r²SCAN relaxation, 17 runs (81 to 165 atoms): 67 to 1,119 s each on 8 vCPUs (AMD EPYC, Intel Xeon).", "r²SCAN single point, with a search for lower electronic states, in the DFT code, 5 runs (81 to 82 atoms): 309 to 489 s each on 8 vCPUs (AMD EPYC).", "PBEsol stresses of the perfect crystal, for its lattice, in the DFT code (3 atoms): 20 s on 16 vCPUs (AMD EPYC).", "PBEsol single point, with a search for lower electronic states, in the DFT code, 4 runs (81 to 82 atoms): 178 to 201 s each on 8 vCPUs (AMD EPYC, Intel Xeon).", "RPBE stresses of the perfect crystal, for its lattice, in the DFT code (3 atoms): 19 s on 16 vCPUs (AMD EPYC).", "RPBE single point, with a search for lower electronic states, in the DFT code, 4 runs (81 to 82 atoms): 123 to 208 s each on 8 vCPUs (AMD EPYC).", "r²SCAN single point, with a search for lower electronic states, in the DFT code, 7 runs (164 to 165 atoms): 1,068 to 5,822 s each on 16 vCPUs (AMD EPYC, Intel Xeon).", "PBEsol single point, with a search for lower electronic states, in the DFT code, 2 runs (164 to 165 atoms): 916 to 1,124 s each on 16 vCPUs (Intel Xeon 6975P-C).", "RPBE single point, with a search for lower electronic states, in the DFT code, 2 runs (164 to 165 atoms): 810 to 2,034 s each on 16 vCPUs (Intel Xeon).", "r²SCAN relaxation, 6 runs (164 to 165 atoms): 274 to 1,595 s each on 16 vCPUs (AMD EPYC, Intel Xeon).", "r²SCAN single point, with a search for lower electronic states, in the DFT code, in which at least one calculation stopped for want of memory, 4 runs: 89 to 144 s each on 16 vCPUs (AMD EPYC, Intel Xeon).", "r²SCAN single point, with a search for lower electronic states, in the DFT code, 4 runs (164 to 165 atoms): 2,314 to 5,569 s each on 32 vCPUs (AMD EPYC 9755, Intel Xeon).", "PBEsol single point, with a search for lower electronic states, in the DFT code, in which at least one calculation stopped for want of memory, 4 runs: 136 to 324 s each on 16 vCPUs (AMD EPYC, Intel Xeon).", "PBEsol single point, with a search for lower electronic states, in the DFT code, 4 runs (164 to 165 atoms): 556 to 787 s each on 32 vCPUs (AMD EPYC, Intel Xeon).", "RPBE single point, with a search for lower electronic states, in the DFT code, in which at least one calculation stopped for want of memory, 4 runs: 130 to 511 s each on 16 vCPUs (AMD EPYC, Intel Xeon).", "RPBE single point, with a search for lower electronic states, in the DFT code, 4 runs (164 to 165 atoms): 612 to 1,563 s each on 32 vCPUs (AMD EPYC, Intel Xeon).", "rev-vdW-DF2 stresses of the perfect crystal, for its lattice, in the DFT code (3 atoms): 36 s on 16 vCPUs (Intel Xeon).", "rev-vdW-DF2 single point, with a search for lower electronic states, in the DFT code, 2 runs (81 to 82 atoms): 142 to 218 s each on 8 vCPUs (AMD EPYC, Intel Xeon).", "r²SCAN relaxation (433 atoms): 20 s on one H100.", "r²SCAN single point, with a search for lower electronic states, in the DFT code, 2 runs (432 to 433 atoms): 74 to 118 s each on one H100.", "PBEsol single point, with a search for lower electronic states, in the DFT code, 2 runs (432 to 433 atoms): 28 to 38 s each on one H100.", "RPBE single point, with a search for lower electronic states, in the DFT code, 2 runs (432 to 433 atoms): 32 to 40 s each on one H100.", "rev-vdW-DF2 single point, with a search for lower electronic states, in the DFT code, 2 runs (432 to 433 atoms): 28 to 55 s each on one H100."]}